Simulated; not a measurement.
{"formula": "MnGaIrO6", "space_group": "C2/c", "property": "lattice thermal conductivity", "of": {"temperature_K": 600}, "method": {"name": "the phonons' Boltzmann equation with three-phonon, four-phonon and isotope scattering but none by spins, and wave-like tunnelling between branches, on forces from r²SCAN+U", "program": "The DFT code, phono3py 4.13 and FourPhonon 1.3, with our own scripts for the force constants", "known_error": "In our test of r²SCAN near 300 K on 44 crystals that are bonded in three dimensions, it lay typically 13% above single crystals' measured values and 50% above polycrystals', and one in ten was off by a factor of 2. None of those was a metal or a magnet, or held hydrogen."}, "notes": ["The crystal is taken as perfectly ordered, and any mixing of its elements on one kind of site, as in a solid solution, would usually lower the conductivity, and greatly if their masses differ widely.", "The conductivity is a mean over directions, for the perfect lattice as it is at 0 K, whether or not that survives to this temperature.", "The force constants were fitted to the forces in 40 randomly displaced supercells, without the long-range forces of Born charges, for which the crystal's gap in r²SCAN+U is too narrow.", "The forces are those of the antiferromagnetic state that was calculated, at 0 K. Heat that the spins carry is left out, and so is their scattering of phonons. That scattering would lower the lattice's part, above all where the spins are disordered. In our test at 300 K, MnF₂, MnO and MnTe, and NiO and Fe₂O₃ with a U, came out at 0.7 to 1.4 times their measured conductivities, but Cr₂O₃ at 3.4 times.", "The strongest bonds set the cubic forces' share, which says little of a loosely held atom.", "The carriers' medians are weighted by the heat that each mode carries, and that of the free path needn't be the product of the other two. These medians follow whichever modes still carry the heat, so more scattering can raise them.", "The carriers' speed along a direction is only its part that way, and the figures that name no direction are of the mean.", "Branches are counted from the lowest at each wavevector.", "The phonons' mesh has 350 wavevectors, and a listed mode's share of the heat is that of all its equivalent wavevectors together. The modes nearest Γ also stand for the longer waves that the mesh misses, so their shares, and those of the lowest frequencies, depend on the mesh.", "Tunnelling between branches is in the conductivity, and is left out of the shares of the heat and of the medians.", "The heat capacity and the diffusivity too are the vibrations' alone.", "Wavevectors q are in the reciprocal axes of the conventional cell.", "The values leave out spin–orbit coupling.", "The remaining notes are on the crystal's structure and ground state.", "The ground state's band edges weren't searched for again with spin–orbit coupling, so its gap with that may be too wide. The ground state's two gaps alone don't show whether spin–orbit coupling has inverted the bands.", "The magnetic orders were compared without spin–orbit coupling, which is strong on Ir, and can change which is lowest.", "r²SCAN+U can choose the wrong magnetic order, or give one to a crystal that really has none.", "With a U, an order of the d orbitals can distort a crystal far more than it really does."], "caution": "The crystal's structure or ground state is in some doubt; see the notes after the results.", "structure": {"cell": {"a": 5.106, "b": 8.469, "c": 8.593, "beta": 93.52}, "sites": [["Mn", "4a", 0, 0, 0], ["Ga", "4e", 0, 0.3276, 0.25], ["Ir", "4e", 0, 0.6636, 0.25], ["O", "8f", 0.1385, 0.497, 0.6272], ["O", "8f", 0.1604, 0.1696, 0.6306], ["O", "8f", 0.1647, 0.1673, 0.1265]], "relaxed_in": "r²SCAN+U (U = 1.7 eV on Mn)", "starting_structure": "a calculated one from the Alexandria database"}, "values": {"conductivity_W_per_m_K": 4.7, "conductivity_by_axis_W_per_m_K": {"a": 4.7, "b": 5.2, "c": 3.9}, "principal_conductivities_W_per_m_K": [2.9, 5.2, 5.9], "isotopically_pure_conductivity_W_per_m_K": 4.7, "conductivity_in_100_nm_grains_W_per_m_K": 3.5, "conductivity_by_axis_within_one_100_nm_grain_W_per_m_K": {"a": 3.6, "b": 3.9, "c": 2.9}, "frequency_below_which_heat_is_carried_in_100_nm_grains_cm-1": {"50%": 81, "90%": 241}, "percent_of_heat_by_the_lowest_three_branches_in_100_nm_grains": 63, "lattice_thermal_diffusivity_mm2_per_s": 1.3, "isochoric_heat_capacity_MJ_per_m3_K": 3.7, "heat_carriers": {"median_free_path_nm": 23, "median_speed_km_per_s": 3.1, "median_lifetime_ps": 6.6, "percent_of_heat_capacity_that_carries_half_the_heat": 0.6}, "heat_carriers_along_the_best_direction": {"median_speed_km_per_s": 2.6, "median_lifetime_ps": 7.3, "percent_of_heat_capacity_that_carries_half_the_heat": 0.34}, "heat_carriers_along_the_worst_direction": {"median_speed_km_per_s": 1.9, "median_lifetime_ps": 5.8, "percent_of_heat_capacity_that_carries_half_the_heat": 0.42}, "frequency_below_which_heat_is_carried_cm-1": {"50%": 73, "90%": 209}, "percent_of_heat_by_frequency_cm-1": {"0 to 50": 26, "50 to 100": 47, "100 to 150": 14, "150 to 200": 2, "200 to 250": 4, "250 to 300": 2, "over 300": 4}, "percent_of_heat_by_branch": {"1": 21, "2": 24, "3": 26, "4": 7, "5": 6, "6": 1, "7 to 54": 16}, "modes_that_carry_the_most_heat": [{"branch": 3, "at": "q = (0, 1/5, 0)", "equivalent_wavevectors": 2, "frequency_cm-1": 54, "speed_km_per_s": 6.7, "lifetime_ps": 22, "percent_of_heat": 5.2}, {"branch": 3, "at": "q = (0, 0, 1/5)", "equivalent_wavevectors": 2, "frequency_cm-1": 42, "speed_km_per_s": 5.9, "lifetime_ps": 28, "percent_of_heat": 4.8}, {"branch": 3, "at": "q = (1/7, 0, 0)", "equivalent_wavevectors": 2, "frequency_cm-1": 59, "speed_km_per_s": 6.4, "lifetime_ps": 12, "percent_of_heat": 3.3}, {"branch": 3, "at": "q = (1/7, 1/5, 0)", "equivalent_wavevectors": 4, "frequency_cm-1": 77, "speed_km_per_s": 6.2, "lifetime_ps": 7.3, "percent_of_heat": 2.8}, {"branch": 2, "at": "q = (1/7, 1/5, 0)", "equivalent_wavevectors": 4, "frequency_cm-1": 47, "speed_km_per_s": 3.8, "lifetime_ps": 16, "percent_of_heat": 2.3}, {"branch": 3, "at": "q = (0, 1/5, 1/5)", "equivalent_wavevectors": 4, "frequency_cm-1": 67, "speed_km_per_s": 5.8, "lifetime_ps": 6.6, "percent_of_heat": 2.0}, {"branch": 2, "at": "q = (1/7, 0, 0)", "equivalent_wavevectors": 2, "frequency_cm-1": 33, "speed_km_per_s": 3.5, "lifetime_ps": 26, "percent_of_heat": 2.0}, {"branch": 1, "at": "q = (0, 1/5, 1/5)", "equivalent_wavevectors": 4, "frequency_cm-1": 33, "speed_km_per_s": 3.0, "lifetime_ps": 24, "percent_of_heat": 2.0}], "heat_capacity_weighted_anharmonic_linewidth_percent_of_frequency": 3.3, "cubic_forces_at_classical_thermal_displacements_percent_of_harmonic": 21, "four_phonon_percent_of_heat_carrying_phonons_scattering": 7, "tunnelling_percent_of_conductivity": 10}, "ground_state": {"method": "r²SCAN+U", "program": "dft", "energy_above_hull_meV_per_atom": 135, "magnetic_order": "antiferromagnetic"}, "notes_on_the_results": {"notes": ["The direction of the lowest principal value lies 35° from c.", "The conductivity would be 7% higher without four-phonon scattering, and 1% higher in the relaxation-time approximation.", "Our own correction for the longest sound waves, which phono3py's mesh samples poorly, gives 15% of the conductivity.", "The grains' walls are taken to scatter every phonon. The conductivity in grains includes 0.48 W/(m K) of tunnelling, which was calculated again with the walls' scattering added to the modes' widths. The values by axis within one grain include tunnelling.", "Tunnelling isn't calculated again for the mean values without four-phonon scattering and with one isotope of each element, but is held at 0.48 W/(m K).", "By the fitted force constants, the lowest optical mode at Γ is 86 cm⁻¹, moving the atoms mostly along a, with 59% of its kinetic energy on Ir, 21% on O and 20% on Ga; and the lowest mode of the waves that double the cell, at q = (0, 0, 1/2), is 57 cm⁻¹, moving the atoms mostly along a, with 52% of its kinetic energy on Ir, 22% on O and 17% on Ga. A mode can be low because its atoms are heavy, so these shares needn't show which atom is held most loosely.", "A separate calculation of its harmonic spectrum, by frozen waves, found no imaginary mode at its own wavevectors.", "The remaining notes are on the crystal's structure and ground state.", "The crystal's relaxation began in space group P-31c with 18 atoms in the primitive cell, and didn't keep that symmetry.", "Against the structure on which the magnetic orders were first compared, the lowest one's relaxation strains the crystal by up to 5.6% and shifts atoms by up to 0.13 Å.", "The crystal has moments on Ir, which has no U, and in our tests on such compounds so narrow a gap in r²SCAN+U was typically a seventh of HSE06's."]}, "run_times": {"this_property": ["Drawing of randomly displaced supercells: 2 s on 4 vCPUs (AMD EPYC).", "r²SCAN+U single point, 44 runs (spin-polarised): from 2.4 min (108 atoms, 18 k-points) to 21 min (180 atoms, 32 k-points) on 16 vCPUs, summing to 4.7 h.", "phono3py and FourPhonon, phonon Boltzmann transport with three-phonon scattering and randomly sampled four-phonon processes, after a fit of force constants to given forces (18 atoms, 350 three-phonon q-points): 4.4 min on 16 vCPUs (AMD EPYC).", "Together these used 76 vCPU-hours."]}}